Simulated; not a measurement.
{"formula": "BaAsF", "space_group": "C2/m", "property": "relaxed structure and formation energy", "method": {"name": "r²SCAN+rVV10", "program": "dft"}, "notes": ["A learned potential took the relaxation's first steps, and DFT finished it. No distortion of lower symmetry was looked for, except any that an order of spins or orbitals brings, so the crystal may be unstable against one.", "The hull is built from a list of measured and predicted phases of these elements, in the same method. Most of those were relaxed by a learned potential and then loosely by DFT, which in a few left the potential's cell as it was.", "The states at the Fermi level are averaged over about 0.1 eV.", "The formation energy is relative to bcc Ba, grey As and F₂ molecules."], "values": {"formation_energy_eV_per_atom": -2.509, "energy_above_hull_meV_per_atom": 118, "cohesive_energy_eV_per_atom": 4.57, "band_gap_eV": 0.0, "states_at_fermi_level_per_eV_per_atom": 0.11, "unenhanced_sommerfeld_coefficient_mJ_per_K2_per_mol_of_atoms": 0.26, "density_g_per_cm3": 5.28, "volume_Å3_per_atom": 24.26, "magnetic_order": "none", "dimensions_of_bonding": 3, "is_polar": false, "nearest_neighbours_Å": {"As–As": 2.47, "Ba–F": 2.61}, "neighbours": {"Ba": "4 F (1 at 2.61, 1 at 2.74 and 2 at 2.76 Å) and 3 As (1 at 3.38 and 2 at 3.39 Å) [3 more As at 3.67 to 3.76 Å]", "As": "3 As (1 at 2.47 and 2 at 2.71 Å) and 3 Ba (1 at 3.38 and 2 at 3.39 Å)", "F": "4 Ba (1 at 2.61, 1 at 2.74 and 2 at 2.76 Å)"}, "lowest_mixture_of_other_formulas": [{"formula": "BaAs2", "space_group": "Pc", "share_of_atoms": 0.5, "formation_energy_eV_per_atom": -0.992, "structure_is_from": "the Materials Project"}, {"formula": "BaF2", "space_group": "Fm-3m", "share_of_atoms": 0.5, "formation_energy_eV_per_atom": -4.222, "structure_is_from": "the Materials Project"}], "energy_above_that_mixture_meV_per_atom": 98}, "structure": {"cell": {"a": 7.677, "b": 4.525, "c": 8.737, "beta": 106.43}, "sites": [["Ba", "4i", 0.0987, 0, 0.2883], ["As", "4i", 0.3507, 0, 0.0273], ["F", "4i", 0.2, 0, 0.5995]], "relaxed_in": "r²SCAN+rVV10", "before_relaxation": {"source": "a calculated one from the Alexandria database", "space_group": "C2/m", "cell": {"a": 7.94, "b": 4.499, "c": 8.906, "beta": 106.32}, "sites": [["Ba", "4i", 0.0992, 0, 0.2873], ["As", "4i", 0.348, 0, 0.0261], ["F", "4i", 0.1969, 0, 0.5997]]}}, "notes_on_the_results": {"notes": ["Through its 3 As and 4 F, Ba shares edges with 9 Ba.", "The crystal lies 118 meV per atom above another structure of this formula, one from Alexandria in space group Cmcm. That structure has a formation energy of −2.627 eV per atom and 23.4 Å³ per atom, and is listed with 6 atoms in its primitive cell. On its own mesh of k-points, that structure's gap is zero in r²SCAN+rVV10.", "No moments survive from a start with parallel spins.", "Its electrons could fill whole bands, but these overlap the next by at least 1.03 eV."], "on_the_method": {"known_error": "On compounds with a large volume per atom in our tests, it missed measured formation enthalpies by 0.06 eV per atom and volumes by 1.7% on average. Its competing phases and elements may have used any of our builds. Put on one zero, their energies agreed within 0.13 meV per atom in nine of ten, but about one magnetic run in fifty ended in another state."}}, "run_times": {"relaxation_and_ground_state": ["The learned potential PET-MAD, first guess at the structure, which DFT may not use (6 atoms): 16 s on 4 vCPUs (AMD EPYC).", "r²SCAN+rVV10 single point, 2 runs (6 atoms): 7 s (64 k-points, spin-polarised) and 10 s (240 k-points, light settings) on 4 vCPUs (AMD EPYC).", "r²SCAN+rVV10 single point (6 atoms, 240 k-points, spin-polarised, light settings): 5 s on 16 vCPUs (AMD EPYC).", "r²SCAN+rVV10 relaxation, 2 runs (6 atoms): 18 s (288 k-points, 11 steps) and 23 s (605 k-points, 10 steps) on 16 vCPUs (AMD EPYC).", "r²SCAN+rVV10 single point with band energies (6 atoms, 324 k-points, bands at 458 k-points): 14 s on 16 vCPUs (AMD EPYC).", "Together these used 18 vCPU-minutes."]}}